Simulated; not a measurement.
{"formula": "FrLiMnS2", "space_group": "I-4m2", "property": "relaxed structure and formation energy", "method": {"name": "r²SCAN+rVV10", "program": "dft", "known_error": "On compounds with a large volume per atom in our tests, it missed measured formation enthalpies by 0.06 eV per atom and volumes by 1.7% on average."}, "notes": ["DFT took every step of the relaxation. No distortion of lower symmetry was looked for, except any that an order of spins or orbitals brings, so the crystal may be unstable against one.", "The values with spin–orbit coupling rest on a further run, with no atom moved and the spins started along c. All the others leave it out.", "The hull is built from a list of measured and predicted phases of these elements, in the same method. Most of those were relaxed by a learned potential and then loosely by DFT, which in a few left the potential's cell as it was.", "Our list of phases has no other structure of this formula, so none was compared.", "Nearly all the compounds of Fr from which the hull is built are copies of like elements' compounds, so a missing competing phase is likelier than usual.", "Francium has no stable isotope, so this crystal is radioactive.", "Its gap is called direct or indirect in the zone of the magnetic cell, which is twice as large as the crystal's primitive cell and folds its bands.", "Without a U, the gap in r²SCAN+rVV10 of a compound with moments on an open d shell can be several times too narrow.", "r²SCAN+rVV10 can choose the wrong magnetic order, or give one to a crystal that really has none."], "structure": {"cell": {"a": 4.132, "c": 14.142}, "sites": [["Fr", "2a", 0, 0, 0], ["Li", "2c", 0, 0.5, 0.25], ["Mn", "2d", 0, 0.5, 0.75], ["S", "4e", 0, 0, 0.3394]], "relaxed_in": "r²SCAN+rVV10", "before_relaxation": {"source": "a guess, made by putting other elements into another crystal's structure, with its cell estimated from like compounds, by learned potentials and a fit to DFT's volumes", "space_group": "I-4m2", "cell": {"a": 4.197, "c": 14.245}, "sites": [["Fr", "2a", 0, 0, 0], ["Li", "2c", 0, 0.5, 0.25], ["Mn", "2d", 0, 0.5, 0.75], ["S", "4e", 0, 0, 0.3411]]}}, "values": {"formation_energy_eV_per_atom": -1.403, "energy_above_hull_meV_per_atom": 0, "band_gap_eV": 2.44, "gap_is_direct": false, "least_direct_gap_eV": 2.67, "density_g_per_cm3": 4.8, "volume_Å3_per_atom": 24.14, "magnetic_order": "antiferromagnetic", "kind_of_order_is_decided_in_this_method": true, "net_moment_μB_per_formula_unit": 0.0, "formation_energy_with_spin_orbit_eV_per_atom": -1.404, "band_gap_with_spin_orbit_eV": 2.43, "dimensions_of_bonding": 3, "is_polar": false, "nearest_neighbours_Å": {"Li–S": 2.42, "Mn–S": 2.42, "Fr–S": 3.7}, "neighbours": {"Fr": "8 S at 3.70 Å [FrS₈ cube]", "Li": "4 S at 2.42 Å and 4 Mn at 2.92 Å [LiS₄ tetrahedron, angles 106 to 117°]", "Mn": "4 S at 2.42 Å and 4 Li at 2.92 Å [MnS₄ tetrahedron, angles 106 to 117°]", "S": "2 Li at 2.42 Å, 2 Mn at 2.42 Å and 4 Fr at 3.70 Å"}, "lowest_mixture_of_other_formulas": [{"formula": "Fr2Mn3S4", "space_group": "Ibam", "share_of_atoms": 0.45, "formation_energy_eV_per_atom": -1.307, "structure_is_by_analogy": true}, {"formula": "Li2S", "space_group": "Fm-3m", "share_of_atoms": 0.3, "formation_energy_eV_per_atom": -1.511, "structure_is_from": "the Materials Project"}, {"formula": "Fr2MnS2", "space_group": "Ibam", "share_of_atoms": 0.25, "formation_energy_eV_per_atom": -1.304, "structure_is_by_analogy": true}], "energy_above_that_mixture_meV_per_atom": -36}, "notes_on_the_results": {"notes": ["Through its 4 S, Li shares edges with 4 Mn, and corners with 4 Li (Li–S–Li 117°). Through its 4 S, Mn shares edges with 4 Li, and corners with 4 Mn (Mn–S–Mn 117°). That count leaves out Fr.", "The formation energy is relative to bcc Fr (a calculated form, as the solid has never been made), bcc Li, antiferromagnetic δ-Mn (lower in r²SCAN+rVV10 than its usual form) and orthorhombic S₈.", "The relaxed crystal is itself among the listed phases, one built by analogy with a form of CsLiMnS₂."]}, "run_times": {"relaxation_and_ground_state": ["r²SCAN+rVV10 single point, 8 runs (spin-polarised): from 7 s (5 atoms, 64 k-points, light settings) to 23 s (10 atoms, 32 k-points, light settings) on 4 vCPUs, summing to 1.9 min.", "r²SCAN+rVV10 single point (10 atoms, 160 k-points, spin-polarised): 31 s on 16 vCPUs (Intel Xeon).", "r²SCAN+rVV10 relaxation (5 atoms, 64 k-points, spin-polarised, 4 steps): 42 s on 4 vCPUs (AMD EPYC).", "r²SCAN+rVV10 relaxation (10 atoms, 36 k-points, spin-polarised, 4 steps): 26 s on 16 vCPUs (Intel Xeon).", "r²SCAN+rVV10 single point with band energies, 2 runs (10 atoms, 160 k-points, spin-polarised): 21 s (bands at 15 k-points) and 51 s (bands at 63 k-points) on 16 vCPUs (Intel Xeon).", "r²SCAN+rVV10 single point with band energies (10 atoms, 36 k-points, bands at 11 k-points, spin-polarised): 24 s on 4 vCPUs (AMD EPYC).", "r²SCAN+rVV10+SOC single point with band energies (10 atoms, 36 k-points, bands at 11 k-points): 52 s on 16 vCPUs (Intel Xeon).", "Together these used 60 vCPU-minutes."]}}